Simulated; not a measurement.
{"formula": "Cs2Li2PuS4", "space_group": "C2/m", "property": "band gap", "method": {"name": "HSE06, without phonons or spin–orbit coupling", "program": "dft", "known_error": "We have no test on such magnets, and in our tests on four magnetic dioxides of actinides HSE06 missed the measured gap by 0.3 eV on average."}, "notes": ["The least direct gap is taken within one spin.", "HSE06's band edges were sought on its k-mesh, at points where the ground state's bands lie at or near their edges, and where its own levels pointed to a narrower gap. So a place that symmetry doesn't fix is usually taken from those bands, and is only rough.", "Spin–orbit coupling, which is left out, splits a partly filled f shell, and may change this gap markedly.", "Coordinates of k are in the reciprocal axes of the conventional cell.", "The remaining notes are on the crystal's structure and ground state.", "A partly filled 5f shell has several states in r²SCAN, and a calculation can end in one that is up to 0.1 eV per atom above the lowest, with another gap and another ranking of the magnetic orders.", "r²SCAN puts the filled 5f levels of plutonium too high and the empty ones too low, so the real gap may be much wider than r²SCAN's.", "r²SCAN+rVV10 can choose the wrong magnetic order, or give one to a crystal that really has none."], "caution": "The crystal's structure or ground state is in some doubt; see the notes after the results.", "values": {"band_gap_eV": 1.77, "gap_type": "indirect", "valence_top_at": "zone-boundary point k = (1, 0, −0.5)", "conduction_bottom_at": "near k = (0, 0.52, 0)", "least_direct_gap_eV": 2.09, "least_direct_gap_at": "zone-boundary point k = (1, 0, −0.5)", "band_gap_with_spin_orbit_eV": null}, "structure": {"cell": {"a": 14.944, "b": 4.147, "c": 7.87, "beta": 108.49}, "sites": [["Cs", "4i", 0.14, 0, 0.5625], ["Li", "4i", 0.3198, 0, 0.015], ["Pu", "2a", 0, 0, 0], ["S", "4i", 0.1887, 0, 0.1458], ["S", "4i", 0.4824, 0, 0.2143]], "relaxed_in": "r²SCAN+rVV10", "starting_structure": "a calculated one from the Alexandria database"}, "ground_state": {"method": "r²SCAN+rVV10", "program": "dft", "energy_above_hull_meV_per_atom": 0, "band_gap_eV": 0.77, "band_gap_with_spin_orbit_eV": 0.51, "magnetic_order": "ferromagnetic", "kind_of_order_is_decided_in_this_method": false}, "notes_on_the_results": {"notes": ["Both edges belong to the majority spin.", "HSE06 with spin–orbit coupling isn't set up here for magnets. The change that the coupling makes in r²SCAN+rVV10 would leave a gap of 1.51 eV, but what it does to this partly filled shell there needn't hold in HSE06.", "The remaining notes are on the crystal's structure and ground state.", "The ground state's moments on plutonium are the spins alone, without the orbital moments that spin–orbit coupling brings. The real moments on plutonium, and their order, may be quite different, or they may vanish.", "The magnetic order is undecided, since the lowest states are too close to rank with confidence."]}, "run_times": {"this_property": ["HSE06 single point with band energies, 2 runs (9 atoms, 36 k-points, bands at 6 k-points, spin-polarised): 3.1 to 4.0 min each on 16 vCPUs (AMD EPYC).", "PBEsol+U single point, 2 runs (9 atoms, 12 k-points, spin-polarised): 6 to 14 s each on 4 vCPUs (AMD EPYC).", "PBEsol+U search for the lowest filling of the orbitals (9 atoms, 12 k-points, spin-polarised, light settings): 33 s on 4 vCPUs (AMD EPYC).", "Together these used 2.0 vCPU-hours."]}}